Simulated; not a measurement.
{"formula": "Cu5Au4Zn2", "space_group": "P2/m", "property": "Bader charges", "method": {"name": "r²SCAN, with Bader's analysis of the density", "program": "our DFT code", "known_error": "In our tests on over 100 crystals, our DFT code's and VASP's mean charges of an element differed by 0.01 e in the median, and by about 0.3 e at most, in perchlorates, where our DFT code's match a calculation with all the electrons."}, "notes": ["A Bader charge is not an oxidation state: in a salt it's usually smaller, and in an alloy it also counts how the atoms share the space.", "Our own script averages the atoms' charges, and gives any maximum of the density on a bond between two like atoms of a non-metal or metalloid to those atoms.", "Electrons between the atoms, as in an electride, count as an atom's unless the density has a maximum there.", "The values leave out spin–orbit coupling."], "values": {"mean_charges_e": {"Cu": 0.21, "Au": -0.49, "Zn": 0.45}, "mean_basin_volumes_Å3": {"Cu": 12.1, "Au": 18.7, "Zn": 11.3}}, "structure": {"cell": {"a": 6.593, "b": 2.78, "c": 8.643, "beta": 93.88}, "sites": [["Cu", "1a", 0, 0, 0], ["Cu", "2m", 0.0613, 0, 0.2895], ["Cu", "2m", 0.2988, 0, 0.8362], ["Au", "2n", 0.2158, 0.5, 0.564], ["Au", "2n", 0.3227, 0.5, 0.1036], ["Zn", "2m", 0.4341, 0, 0.3576]], "relaxed_in": "r²SCAN", "starting_structure": "a calculated one from the Alexandria database"}, "ground_state": {"method": "r²SCAN", "program": "our DFT code", "energy_above_hull_meV_per_atom": 81, "magnetic_order": "none"}, "run_times": {"this_property": ["Our DFT code, r²SCAN single point with Bader charges (11 atoms, 540 k-points): 19 s on 16 vCPUs (AMD EPYC)."]}}